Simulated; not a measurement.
{"formula": "GdFe2", "space_group": "Fd-3m", "property": "surface energy and work function", "of": {"face": "(1 1 1)", "termination": "half a plane of Fe, with Gd at 0.53 Å beneath it as cut"}, "method": {"name": "r²SCAN on a slab", "program": "dft", "known_error": "In our r²SCAN tests on four faces of Fe and Ni, work functions were 0.25 to 1.0 eV too low, and Fe's mean surface energy matched measurement; other magnets' are untested."}, "notes": ["The slab was started in the crystal's magnetic order, and no other was tried at the face.", "The surface stress is rough: in our test on one face of a metal, it went from 0.8 to 1.9 N/m with the mesh and the thickness.", "The moments are sizes, for each element's outermost atoms, however deep those lie. Each is within a sphere whose radius is about 0.4 of its atom's shortest bond, so a change in that bond at the face changes the value by that alone.", "The cut leaves half of one plane on each side, and a face that ends in a whole plane can have very different values.", "The cut breaks 38.1 Gd–Fe (3.06 Å), 12.7 Fe–Fe (2.61 Å) and 12.7 Gd–Gd (3.20 Å) bonds per nm², for the two new faces together.", "The slab is bare and stoichiometric. A learned potential (PET-OMat, with Tb for Gd) chose its cut and starting positions, from which r²SCAN relaxed it. A reconstruction may have been missed, and no other thickness was tried.", "The remaining notes are on the crystal's structure and ground state.", "r²SCAN puts the magnetic metals Cr, Fe and Co too low in energy beside many of their compounds, so one that has been made can seem unstable, most of all where that element is among its competing phases.", "r²SCAN can give a metal moments that are too large, or that the real one lacks, and can choose the wrong order."], "values": {"surface_energy_J_per_m2": 1.49, "work_function_eV": 2.78, "tensile_surface_stress_averaged_over_directions_N_per_m": 2.6, "outer_atoms_move_out_from_slab_middle_A": {"Fe": -0.29}, "moment_within_spheres_of_topmost_atoms_μB": {"Fe": 2.78, "Gd": 7.51}, "their_moment_within_spheres_in_the_crystal_μB": {"Fe": 2.64, "Gd": 7.62}}, "structure": {"origin_choice": 2, "cell": {"a": 7.383}, "sites": [["Gd", "8a", 0.125, 0.125, 0.125], ["Fe", "16d", 0.5, 0.5, 0.5]], "relaxed_in": "r²SCAN", "starting_structure": "a calculated one from the Materials Project", "slab": {"atoms": 36, "thickness_A": 12.8, "surface_cell": {"a": 5.22, "b": 9.04, "gamma": 90.0}}}, "ground_state": {"method": "r²SCAN", "program": "dft", "energy_above_hull_meV_per_atom": 8, "magnetic_order": "ferrimagnetic"}, "notes_on_the_results": {"notes": ["Another cut of this face gives 1.53 J/m², as the mean of its two sides."]}, "run_times": {"this_property": ["The learned potential PET-OMat, first guess at the structure, which DFT may not use (6 atoms): 7 s on 4 vCPUs (AMD EPYC).", "The learned potential PET-OMat, screening and relaxations of candidate slabs, 3 runs (at most 96 atoms): from 27 s (1 face) to 2.3 min (7 faces) on 16 vCPUs (AMD EPYC), summing to 3.3 min.", "r²SCAN relaxation in a fixed cell, 7 runs (spin-polarised, cell with vacuum): from 32 s (18 atoms, 49 k-points, 4 steps) to 3.1 min (48 atoms, 20 k-points, 5 steps) on 16 vCPUs (AMD EPYC), summing to 12 min.", "r²SCAN single point, 11 runs (spin-polarised): from 42 s (18 atoms, 121 k-points, cell with vacuum) to 5.0 min (48 atoms, 48 k-points, cell with vacuum) on 16 vCPUs, summing to 23 min.", "r²SCAN single point, 3 runs (6 atoms, spin-polarised): from 96 s (1,936 k-points) to 3.2 min (2,200 k-points) on 4 vCPUs (AMD EPYC), summing to 6.6 min.", "Together these used 11 vCPU-hours.", "These runs were for 7 cuts of its faces together."]}}